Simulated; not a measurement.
{"formula": "ZnBe2S3", "space_group": "Fdd2", "property": "orbital make-up of the electronic states", "method": {"name": "r²SCAN, with Löwdin's projections of the states", "program": "our DFT code", "known_error": "In our tests on 61 crystals, our DFT code and VASP agreed within 0.05 eV on a centre and 1 point on a share nine times in ten, but another choice of orbitals often changes a share by 10 to 60% of itself, and typically moves a centre by 0.1 eV, or by 0.3 for an early metal's d and 0.7 for a metal's p."}, "notes": ["Our DFT code projects the states on free atoms' orbitals, made orthogonal by Löwdin's method, and our own script averages over energy, so counts and shares are approximate.", "A shell's centre is the mean energy of the middle 80% of its filled states, over all its element's atoms, and its marks are the means around their 10% and 90% points. Its count includes its share of the bonds, so a formally empty shell has one too.", "In our tests against measurement (in arXiv:1505.05245 and arXiv:2007.11150), r²SCAN put the d states of Zn and Cd 1.6 to 3.2 eV too high.", "Energies are from the valence-band top, and states are counted down to −17 eV. A shell may have gaps between its marks, so its centre is a mean and needn't be a level. Weight in a distant band can pull a mark far out, and the centre too.", "The shares of the highest filled and the lowest empty state are means over any states that are degenerate with them. Those within 0.3 eV can differ, since a flatter band nearby can outweigh that state.", "The remaining notes are on the crystal's structure and ground state.", "The gap in r²SCAN is typically 20 to 30% too narrow, by our tests."], "caution": "Some of these results are doubtful; see the notes after them.", "values": {"filled_shells": {"Zn 3d": {"electrons_per_atom": 10.0, "centre_eV": -6.06, "lower_mark_eV": -6.3, "upper_mark_eV": -5.0}, "S 3p": {"electrons_per_atom": 4.7, "centre_eV": -2.7, "lower_mark_eV": -5.3, "upper_mark_eV": -0.8}}, "shares_within_0.3_eV_of_the_valence_band_top_percent": {"S 3p": 91, "Zn 3d": 4, "the rest": 5}, "shares_within_0.3_eV_of_the_conduction_band_bottom_percent": {"S 3p": 2, "the rest": 98}, "shares_of_the_highest_filled_state_percent": {"S 3p": 92, "Zn 3d": 4, "the rest": 3}, "shares_of_the_lowest_empty_state_percent": {"S 3p": 1, "the rest": 99}}, "structure": {"cell": {"a": 7.147, "b": 21.422, "c": 10.031}, "sites": [["Zn", "16b", 0.0016, 0.1696, 0], ["Be", "8a", 0, 0, 0.0005], ["Be", "8a", 0, 0, 0.4999], ["Be", "16b", 0.0009, 0.1655, 0.4991], ["S", "16b", 0.0018, 0.2576, 0.1332], ["S", "16b", 0.0161, 0.4212, 0.6233], ["S", "16b", 0.0162, 0.0825, 0.6174]], "relaxed_in": "r²SCAN", "starting_structure": "a calculated one from the Alexandria database"}, "ground_state": {"method": "r²SCAN", "program": "our DFT code", "energy_above_hull_meV_per_atom": 19, "magnetic_order": "none"}, "notes_on_the_results": {"notes": ["The rest of the states lies in shells that aren't named, such as most elements' outer s, or in no orbital, as between the atoms. At the conduction-band bottom it is so large that the named shells are a poor description. Most metals' empty p shells aren't projected on, so their neighbours' counts and shares take in part of that weight."]}, "run_times": {"this_property": ["Our DFT code, r²SCAN single point with density of states (24 atoms, 5×5×5 k-mesh, 10×10×10 k-mesh for the density of states): 56 s on 16 vCPUs (AMD EPYC)."]}}